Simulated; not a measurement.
{"formula": "LiPdF6", "space_group": "R-3", "property": "band gap", "method": {"name": "HSE06, without phonons or spin–orbit coupling", "program": "dft", "known_error": "In our one test on a magnet of a 4d or 5d metal HSE06's gap was about 2 eV wider than the measured one, and in 44 magnetic insulators of 3d metals it missed by 0.7 eV on average."}, "notes": ["The least direct gap is taken within one spin.", "HSE06's band edges were sought on its k-mesh, at points where the ground state's bands lie at or near their edges, and where its own levels pointed to a narrower gap. So a place that symmetry doesn't fix is usually taken from those bands, and is only rough.", "Coordinates of k are in the reciprocal axes of the conventional cell.", "The remaining notes are on the crystal's structure and ground state.", "Without a U, r²SCAN can turn an insulating oxide or halide with moments into a metal.", "r²SCAN can give a metal moments that are too large, or that the real one lacks, and can choose the wrong order."], "caution": "The crystal's structure or ground state is in some doubt; see the notes after the results.", "structure": {"cell": {"a": 4.908, "c": 13.351}, "sites": [["Li", "3a", 0, 0, 0], ["Pd", "3b", 0, 0, 0.5], ["F", "18f", 0.0139, 0.3611, 0.2479]], "relaxed_in": "r²SCAN", "starting_structure": "a calculated one, made by putting other elements into a structure from the Materials Project or the Crystallography Open Database and relaxing it with the learned potential PET-OMat"}, "values": {"band_gap_eV": 0.9, "gap_type": "indirect", "valence_top_at": "near k = (0.51, −0.01, 0.12)", "conduction_bottom_at": "Γ", "least_direct_gap_eV": 1.31, "least_direct_gap_at": "near k = (0.34, 0, 0.09)", "sizes_of_the_largest_moments_within_atomic_spheres_μB": {"Pd": 0.43}}, "ground_state": {"method": "r²SCAN", "program": "dft", "energy_above_hull_meV_per_atom": 0, "band_gap_eV": 0.0, "magnetic_order": "ferromagnetic"}, "notes_on_the_results": {"notes": ["Both edges belong to the minority spin.", "The structure was relaxed as a metal's, since r²SCAN leaves it no gap.", "The remaining notes are on the crystal's structure and ground state.", "The Pd ions lie on a symmetry axis and, by a rough count from the net moment, may have their d level partly filled. Uniform strains that split it led to no clearly lower state, but no run started from a Jahn–Teller distortion that alternates from ion to ion. So r²SCAN could have missed a gap that needs such a distortion, or an order of the orbitals or charges."]}, "run_times": {"this_property": ["HSE06 single point with band energies, 5 runs (8 atoms, 196 k-points, spin-polarised): from 23 s to 83 s (both of those: bands at 6 k-points) on 16 vCPUs, summing to 3.9 min.", "PBEsol+U single point, 6 runs (8 atoms, 3×3×3 k-mesh, spin-polarised): 4 to 9 s each on 4 vCPUs (Intel Xeon), summing to 45 s.", "PBEsol+U search for the lowest filling of the orbitals (8 atoms, 3×3×3 k-mesh, spin-polarised, light settings): 4 s on 4 vCPUs (Intel Xeon).", "Together these used 66 vCPU-minutes."]}}